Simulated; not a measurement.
{"formula": "PdSO3", "space_group": "C2/m", "property": "Bader charges", "method": {"name": "r²SCAN+rVV10, with Bader's analysis of the density", "program": "our DFT code", "known_error": "In our tests on over 100 crystals, our DFT code's and VASP's mean charges of an element differed by 0.01 e in the median, and by about 0.3 e at most, in perchlorates, where our DFT code's match a calculation with all the electrons."}, "notes": ["Sites are numbered by element in the order of the structure's list, and are given only where an element's atoms differ by 0.05 e or more.", "A Bader charge is not an oxidation state: in a salt it's usually smaller, and in an alloy it also counts how the atoms share the space.", "Our own script averages the atoms' charges, and gives any maximum of the density on a bond between two like atoms of a non-metal or metalloid to those atoms."], "caution": "The crystal's structure or ground state is in some doubt; see the notes after the results.", "values": {"mean_charges_e": {"Pd": 0.96, "S": 2.62, "O": -1.19}, "charges_of_unlike_sites_e": {"O1": -1.09, "O2": -1.24}, "mean_basin_volumes_Å3": {"Pd": 17.4, "S": 12.2, "O": 13.2}}, "structure": {"cell": {"a": 6.387, "b": 6.996, "c": 6.944, "beta": 116.46}, "sites": [["Pd", "4e", 0.25, 0.25, 0], ["S", "4i", 0.1629, 0, 0.3388], ["O", "4i", 0.1059, 0, 0.854], ["O", "8j", 0.2628, 0.1779, 0.2877]], "relaxed_in": "r²SCAN+rVV10", "starting_structure": "a calculated one from the Alexandria database"}, "ground_state": {"method": "r²SCAN+rVV10", "program": "our DFT code", "energy_above_hull_meV_per_atom": 129, "magnetic_order": "none"}, "notes_on_the_results": {"notes": ["The remaining notes are on the crystal's structure and ground state.", "Another structure of this formula, one from Alexandria in space group P2_1/m, lies 76 meV per atom below the crystal.", "In our tests on compounds of Rh, Ir, Pd, Pt or Au with oxygen or a halogen, so narrow a gap in r²SCAN+rVV10 was typically 45 to 65% narrower than HSE06's, which may itself be too wide."]}, "run_times": {"this_property": ["Our DFT code, r²SCAN+rVV10 single point with Bader charges (10 atoms, 288 k-points): 9 s on 16 vCPUs (Intel Xeon)."]}}